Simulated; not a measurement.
{"formula": "La4Ni3O10", "space_group": "I4/mmm", "property": "phonon spectrum", "method": {"name": "harmonic phonons by finite displacements in r²SCAN+U", "program": "Our DFT code for the forces and phonopy 4.13 for the interpolation, with our own scripts for the force constants and sums", "known_error": "In our tests of r²SCAN, 11 of 136 crystals with a measured structure had an imaginary mode, and in 7 crystals whose lowest mode was at 20i to 73i cm⁻¹, VASP's lay within 9 cm⁻¹ of it."}, "notes": ["The force constants are from frozen waves at 10 distinct wavevectors, on a superlattice that is at least 10 Å across.", "The k-mesh stands for a supercell 44 Å across, and not the 48 or more that we aim at in a metal, to keep within our limits on one calculation's memory and time.", "The electrons are smeared by 0.15 eV, which weakens any anomaly that comes from the Fermi surface.", "The zone's boundary is listed only where a wave doubles the cell.", "r²SCAN can invent an imaginary mode in a magnetic metal: in our test it gave a stable ferromagnet (hcp Co) a large one, in two programs.", "The k-points can move a metal's low modes far: in our tests a denser mesh raised one by half in one metal, and made a large imaginary one real in another.", "The spectrum is that of this magnetic state, and weak moments that the real metal lacks could hide an instability.", "The dispersion's lines are in the reciprocal axes of the conventional cell, and run from Γ up to the wave that doubles the primitive cell.", "A negative frequency is an imaginary one.", "Wavevectors q are in the reciprocal axes of the conventional cell.", "The remaining notes are on the crystal's structure and ground state.", "A measured crystal that otherwise matches it is reported with a distortion to a lower symmetry, which the calculated one lacks.", "A real form can lie above another if it is made at high pressure or temperature. DFT can also misrank two forms, as r²SCAN puts rutile above anatase, and hcp Co above bcc.", "r²SCAN+U can choose the wrong magnetic order, or give one to a crystal that really has none."], "caution": "Some of these results are doubtful; see the notes after them.", "structure": {"cell": {"a": 3.846, "c": 27.94}, "sites": [["La", "4e", 0, 0, 0.3017], ["La", "4e", 0, 0, 0.433], ["Ni", "2a", 0, 0, 0], ["Ni", "4e", 0, 0, 0.1397], ["O", "4c", 0, 0.5, 0], ["O", "4e", 0, 0, 0.0682], ["O", "4e", 0, 0, 0.2165], ["O", "8g", 0, 0.5, 0.1392]], "relaxed_in": "r²SCAN+U (U = 2.4 eV on Ni)", "starting_structure": "a calculated one from the Materials Project"}, "values": {"has_imaginary_modes": true, "most_imaginary_frequency_cm-1": -151, "most_imaginary_at": "q = (1/2, 1/2, 1/2)", "highest_frequency_cm-1": 660, "optical_frequencies_at_gamma_cm-1": [59, 59, 60, 60, 73, 73, 119, 119, 125, 144, 147, 147, 149, 149, 157, 186, 205, 211, 211, 213, 213, 227, 227, 239, 240, 257, 257, 257, 273, 295, 322, 322, 332, 332, 333, 333, 387, 406, 452, 465, 501, 591, 624, 624, 652, 652, 652, 652], "frequencies_at_zone_boundary_cm-1": {"q = (1/2, 1/2, 0)": [-151, -145, -138, 15, 57, 63, 79, 84, 91, 104, 105, 108, 110, 113, 117, 146, 151, 153, 162, 174, 212, 223, 230, 240, 256, 272, 282, 291, 309, 310, 325, 332, 346, 349, 372, 374, 375, 377, 382, 383, 383, 407, 420, 422, 428, 473, 473, 515, 521, 544, 601], "q = (1/2, 0, 1/2)": [-97, 56, 60, 84, 87, 87, 104, 109, 123, 130, 141, 146, 156, 160, 171, 186, 187, 199, 208, 225, 236, 236, 246, 260, 273, 276, 283, 286, 287, 291, 293, 297, 307, 318, 327, 346, 351, 352, 362, 374, 432, 436, 450, 460, 488, 492, 521, 595, 620, 648, 648], "q = (0, 0, 1)": [37, 37, 41, 41, 61, 61, 72, 74, 74, 80, 118, 118, 140, 140, 159, 163, 163, 168, 193, 196, 196, 197, 224, 224, 226, 226, 237, 239, 256, 256, 258, 273, 312, 322, 322, 332, 332, 332, 332, 371, 423, 429, 453, 511, 591, 624, 624, 652, 652, 652, 652]}, "dispersion_cm-1": {"(ζ, 0, 0)": {"ζ = 0": [0, 0, 0, 59, 59, 60, 60, 73, 73, 119, 119, 125, 144, 147, 147, 149, 149, 157, 186, 205, 211, 211, 213, 213, 227, 227, 239, 240, 257, 257, 257, 273, 295, 322, 322, 332, 332, 333, 333, 387, 406, 452, 465, 501, 591, 624, 624, 652, 652, 652, 652], "ζ = 1/2": [-97, 56, 60, 84, 87, 87, 105, 109, 119, 135, 138, 146, 151, 170, 171, 176, 187, 206, 208, 222, 236, 236, 246, 260, 273, 277, 283, 283, 289, 291, 293, 297, 307, 318, 330, 343, 346, 355, 367, 371, 432, 435, 451, 460, 488, 492, 521, 595, 620, 648, 648], "ζ = 1": [37, 37, 41, 41, 61, 61, 72, 74, 74, 80, 118, 118, 140, 140, 159, 163, 163, 168, 193, 196, 196, 197, 224, 224, 226, 226, 237, 239, 256, 256, 258, 273, 312, 322, 322, 332, 332, 332, 332, 371, 423, 429, 453, 511, 591, 624, 624, 652, 652, 652, 652]}, "(ζ, ζ, 0)": {"ζ = 0": [0, 0, 0, 59, 59, 60, 60, 73, 73, 119, 119, 125, 144, 147, 147, 149, 149, 157, 186, 205, 211, 211, 213, 213, 227, 227, 239, 240, 257, 257, 257, 273, 295, 322, 322, 332, 332, 333, 333, 387, 406, 452, 465, 501, 591, 624, 624, 652, 652, 652, 652], "ζ = 1/4": [52, 77, 87, 89, 90, 91, 94, 96, 104, 115, 116, 118, 127, 130, 135, 158, 160, 176, 177, 181, 214, 232, 234, 237, 241, 277, 286, 287, 290, 296, 301, 311, 318, 319, 334, 340, 341, 354, 365, 418, 419, 461, 462, 491, 561, 581, 584, 599, 601, 604, 607], "ζ = 1/2": [-151, -145, -138, 15, 57, 63, 79, 84, 91, 104, 105, 108, 110, 113, 117, 146, 151, 153, 162, 174, 212, 223, 230, 240, 256, 272, 282, 291, 309, 310, 325, 332, 346, 349, 372, 374, 375, 377, 382, 383, 383, 407, 420, 422, 428, 473, 473, 515, 521, 544, 601]}, "(0, 0, ζ)": {"ζ = 0": [0, 0, 0, 59, 59, 60, 60, 73, 73, 119, 119, 125, 144, 147, 147, 149, 149, 157, 186, 205, 211, 211, 213, 213, 227, 227, 239, 240, 257, 257, 257, 273, 295, 322, 322, 332, 332, 333, 333, 387, 406, 452, 465, 501, 591, 624, 624, 652, 652, 652, 652], "ζ = 1/2": [20, 20, 39, 53, 53, 61, 61, 74, 74, 109, 118, 118, 142, 142, 148, 157, 157, 168, 187, 202, 202, 202, 220, 220, 226, 226, 238, 239, 257, 257, 258, 273, 302, 322, 322, 332, 332, 333, 333, 381, 410, 448, 455, 507, 591, 624, 624, 652, 652, 652, 652], "ζ = 1": [37, 37, 41, 41, 61, 61, 72, 74, 74, 80, 118, 118, 140, 140, 159, 163, 163, 168, 193, 196, 196, 197, 224, 224, 226, 226, 237, 239, 256, 256, 258, 273, 312, 322, 322, 332, 332, 332, 332, 371, 423, 429, 453, 511, 591, 624, 624, 652, 652, 652, 652]}}, "density_of_states": {"bin_width_cm-1": 40, "percent_of_modes": [0, 6, 12, 10, 8, 7, 8, 10, 10, 4, 4, 4, 3, 2, 3, 4, 2], "percent_imaginary": 1.9}, "mean_frequency_cm-1": null, "zero_point_energy_meV_per_atom": null, "vibrational_entropy_J_per_K_mol_atoms": null, "isochoric_heat_capacity_J_per_K_mol_atoms": null}, "ground_state": {"method": "r²SCAN+U", "program": "our DFT code", "energy_above_hull_meV_per_atom": 12, "magnetic_order": "ferromagnetic", "kind_of_order_is_decided_in_this_method": false}, "notes_on_the_results": {"notes": ["The imaginary modes weren't calculated again with more k-points, although too few can make one where the bands are steep.", "There are imaginary modes at 4 of the 10 wavevectors that were calculated. The lowest calculated mode is 151i cm⁻¹ at q = (1/2, 1/2, 1/2). It has 100% of its kinetic energy on O, and moves the atoms mostly perpendicular to c. O moves furthest. So the crystal, as calculated, would distort at 0 K, unless zero-point motion prevents it. Heat can make such a structure stable, which harmonic phonons can't show.", "The sums over the modes don't count as values, since they need every mode to be real. With every imaginary mode, which is 1.9% of all, taken as a real one of the same size, the sums over the zone give a mean frequency of 280 cm⁻¹, a zero-point energy of 52.0 meV per atom, and at 298 K an entropy of 24.6 and a heat capacity of 20.9 J/(K·mol of atoms).", "It's calculated as a metal, without LO–TO splitting, so if the real crystal has a gap, the top of each band of modes may be too low.", "The forces are those of its calculated ferromagnetic order at 0 K.", "The remaining notes are on the crystal's structure and ground state.", "The crystal lies 12 meV per atom above another structure of this formula, a measured one (COD 1521522) in space group Cmce.", "The magnetic order is undecided, since the lowest states are too close to rank with confidence.", "The Ni ions lie on a symmetry axis and, by a rough count from the net moment, may have their d level partly filled, and no run started from a Jahn–Teller distortion that alternates from ion to ion. So r²SCAN+U could have missed a gap that needs such a distortion, or an order of the orbitals or charges.", "The crystal comes out as a metal with its U, which suits insulators: a U favours moments, and an order of charges or orbitals that would open a gap can be missed."]}, "run_times": {"this_property": ["Our DFT code, r²SCAN+U single point, 92 runs (spin-polarised): from 33 s (17 atoms, 512 k-points) to 22 min (68 atoms, 128 k-points) on 16 vCPUs, summing to 13 h.", "Our DFT code, r²SCAN+U single point, 13 runs (68 atoms, 128 k-points, spin-polarised): 7.1 to 9.1 min each on 32 vCPUs (AMD EPYC), summing to 1.7 h.", "phonopy, phonon spectrum and thermal properties from given force constants (17 atoms): 3 s on 4 vCPUs (AMD EPYC).", "phonopy, phonon density of states from given force constants (17 atoms): 3 s on 4 vCPUs (AMD EPYC).", "phonopy, phonon dispersion from given force constants (17 atoms): 2 s on 4 vCPUs (AMD EPYC).", "Together these used 264 vCPU-hours."]}}